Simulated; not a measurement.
{"formula": "MoFeP2", "space_group": "P6_3/mmc", "property": "electric field gradients and quadrupole couplings", "method": {"name": "r²SCAN", "program": "dft", "known_error": "In our tests on 74 crystals, none a known magnet or with a U, 83 quadrupole couplings lay typically 10% from the measured ones, but small ones can be far off, and in four salts with nearly degenerate d orbitals Fe's Mössbauer splittings were mostly 1.6 to 3 times too large."}, "notes": ["The gradients are for atoms at rest. Vzz is the tensor's principal value of largest size. A coupling is the size of eQVzz/h, for the isotope's tabulated quadrupole moment Q (Stone, IAEA, INDC(NDS)-0833, 2021).", "The gradients are those of the magnetic state, whose order, uneven filling of the orbitals or slight distortion can give a site a gradient or an asymmetry that the structure's symmetry forbids. Where it makes a site's atoms differ, the largest is given. An NQR line leaves out the hyperfine field of that order, which would split it.", "The remaining notes are on the crystal's structure and ground state.", "r²SCAN puts the magnetic metals Cr, Fe and Co too low in energy beside many of their compounds, so one that has been made can seem unstable, most of all where that element is among its competing phases.", "r²SCAN can give a metal moments that are too large, or that the real one lacks, and can choose the wrong order."], "caution": "Some of these results are doubtful; see the notes after them.", "structure": {"cell": {"a": 3.24, "c": 11.803}, "sites": [["Mo", "2b", 0, 0, 0.25], ["Fe", "2a", 0, 0, 0], ["P", "4f", "1/3", "2/3", 0.1164]], "relaxed_in": "r²SCAN", "starting_structure": "a calculated one from the Alexandria database"}, "values": {"sites": {"Mo": {"Vzz_1e21_V_per_m2": -2.23, "asymmetry": 0.0, "Vzz_axis": "along c", "isotope": "95Mo", "quadrupole_coupling_size_MHz": 1.18, "highest_NQR_line_MHz": 0.355}, "Fe": {"Vzz_1e21_V_per_m2": -2.27, "asymmetry": 0.0}, "P": {"Vzz_1e21_V_per_m2": -0.1, "asymmetry": 0.0}}}, "ground_state": {"method": "r²SCAN", "program": "dft", "energy_above_hull_meV_per_atom": 43, "magnetic_order": "antiferromagnetic"}, "notes_on_the_results": {"notes": ["By Löwdin's projections, Mo's d orbitals hold 5.49 electrons, and dxy + dx²−y² − (dxz + dyz)/2 − dz² is +0.09, with z along the axis of Vzz. These counts move charge from anions to cations, so they compare only between sites with like neighbours, and to about 0.03 electron. A positive imbalance makes Vzz more positive, but uneven p orbitals, which aren't counted, often outweigh it.", "At Fe and P, a coarser mesh of k-points may change the gradient by up to a quarter, or by 0.04 × 10²¹ V/m² where it is small."]}, "run_times": {"this_property": ["r²SCAN single point with electric field gradients, 2 runs (8 atoms, spin-polarised): 34 s (2,400 k-points) and 51 s (4,375 k-points) on 16 vCPUs (AMD EPYC).", "r²SCAN single point (8 atoms, 1,125 k-points, spin-polarised): 20 s on 16 vCPUs (AMD EPYC).", "Together these used 28 vCPU-minutes."]}}